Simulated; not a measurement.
{"material": "amorphous SiO₂/largely crystalline HfO₂ with an oxide layer of 75% Ba and 25% Ca", "family": "dipole layers between amorphous silica and largely crystalline hafnia", "design": {"dopant": "Ca", "codopant": "Ba", "share": 75}, "added_cations_1e14_per_cm2": {"Ba": 5.44, "Ca": 1.81}, "method": "Learned potentials made this structure. NEP89 quenched the two films, and PET-MAD relaxed them, and then, with every mass set to 25 u, melted the middle of the stack at 5000 K, held it at 3200 K for 4.5 ps, cooled it to 1400 K in 9 ps and then to 100 K, and relaxed it. r²SCAN at 500 eV (PAW, Γ point, dipole correction) then relaxed it for up to 12 steps, towards 0.12 eV/Å. Atoms tagged 0 stayed where the potentials put them, and those tagged 2 moved as one body. The undoped stacks' and crystalline oxides' values were calculated beforehand in the DFT code, with the same PAW files. A threshold shift is the vacuum step of a blank, which is the same stack with a layer of HfO₂, less this stack's.", "check_against_measurements": "This method missed its check: for six elements, differences between mean shifts were 0.32 V off, where 0.25 was allowed and predicting no change gives 0.44. That supports a large change's direction, and not its size. The other quantities are unchecked. No measured shift was compared for Ba. No measured shift was compared for Ca.", "limits": "There is no silicon channel, gate metal or fixed charge, and the layer was put at the interface by hand. The potentials have no explicit long-range electrostatics. PET-MAD's energies favour large dipoles more than r²SCAN's do, so it probably exaggerates differences between layers. The slab's free faces can set its gap. The melt's height is fixed by an assumed volume for each oxide, which the added thickness mostly repeats.", "note": "This is one small glass. Its step scatters from glass to glass by 0.6 to 1.2 V, depending on the layer, so only the mean of many is a prediction. A state's shares are as the DFT code divides it among the atoms, and another division would give other shares.", "zero_of_the_shifts": "The blank only adds HfO₂ to HfO₂, which should shift nothing, yet its vacuum step lies 0.26 ± 0.05 V from that of the stack with no layer, for an unknown cause. So the zero of these shifts is unsure by about that much, and those from the blank were mostly more negative than the measured ones.", "threshold_shift_of_all_cells_V": {"mean": -1.33, "standard_error": 0.085, "cells": 128, "mean_from_the_stack_with_no_layer": -1.065}, "r2SCAN": {"vacuum_step_hafnia_less_silica_eV": 1.408, "slab_gap_eV": 2.897, "highest_filled_state_shares": {"Si": 0.0, "O": 0.95, "Hf": 0.05, "Ba": 0.0, "Ca": 0.0}, "lowest_empty_state_shares": {"Si": 0.24, "O": 0.73, "Hf": 0.0, "Ba": 0.03, "Ca": 0.0}, "threshold_shift_V": -2.888, "largest_force_left_eV_per_angstrom": 0.075, "dopants": {"Ba": {"effective_coordination_number": 5.28, "oxygen_bond_angstrom": 2.636, "share_of_its_oxygens_on_Si": 0.62, "share_of_its_oxygens_on_Hf": 0.48}, "Ca": {"effective_coordination_number": 4.1, "oxygen_bond_angstrom": 2.291, "share_of_its_oxygens_on_Si": 0.62, "share_of_its_oxygens_on_Hf": 0.5}}, "Si_O_Si_bridges": 41, "oxygens_on_one_Si": 14, "O_O_bonds": 0}, "structure_from_the_learned_potentials": {"cell_angstrom": [10.5, 10.5, 29.0], "elements": "Si O Si O O O O O O Si O O Si O O O Si O O O Si O O O Si O O O O O Si O Si Si Si Si Si Si O O O O O Si Si O O O Si O O Si O Si Si O O Si O Si O O O O Si O O O O O Si O O Hf O O O O O O O O Hf Hf O Hf O O Hf O O O O O O O O O Hf Hf Hf Hf Hf Hf Hf O Hf O O O O O Hf Hf Hf Hf O O O Hf O O O Hf O O O Hf O O O O O Hf Hf O O O O Hf O Hf O O O Ba Ba O Ba Ca Ca O O Ba Ba O Ba O O O", "tags": "0010100110000100011111110000010100001110001101101101011001100100011011102112212211121121212121122212121112211112112122112222112222121221121212211111111111111111", "positions_angstrom": [[4.132, 8.754, 5.733], [2.688, 8.373, 5.031], [1.648, 6.824, 13.944], [7.721, 10.191, 6.094], [8.66, 7.962, 12.372], [3.812, 10.216, 6.341], [1.936, 1.716, 5.851], [2.51, 0.987, 10.694], [6.05, 1.371, 14.153], [5.612, 3.394, 6.445], [0.353, 2.418, 7.941], [10.269, 0.332, 6.447], [8.254, 7.881, 8.268], [9.574, 2.982, 10.089], [8.756, 3.938, 7.703], [3.432, 5.638, 8.151], [9.342, 2.672, 8.535], [3.78, 9.121, 12.078], [1.183, 4.445, 11.77], [4.635, 2.198, 10.054], [3.961, 4.752, 13.8], [5.251, 4.778, 10.224], [8.626, 3.214, 12.747], [1.494, 6.109, 9.772], [0.407, 1.832, 6.403], [3.043, 1.366, 8.121], [9.001, 9.326, 8.251], [4.945, 4.82, 6.022], [0.233, 7.231, 5.352], [1.274, 7.027, 12.331], [9.237, 6.753, 5.791], [3.123, 8.048, 9.664], [8.638, 3.799, 6.076], [2.546, 6.866, 8.776], [3.883, 5.871, 6.596], [1.753, 7.31, 5.878], [0.765, 5.887, 11.276], [8.477, 2.459, 11.326], [4.633, 10.066, 9.798], [9.83, 2.774, 5.576], [2.514, 5.866, 5.701], [5.71, 3.415, 8.049], [2.611, 8.094, 14.251], [3.67, 9.217, 13.748], [7.04, 8.724, 5.875], [4.609, 5.645, 12.577], [0.386, 6.598, 14.87], [8.46, 1.379, 8.057], [5.773, 3.333, 9.677], [8.691, 0.902, 11.39], [4.424, 7.41, 6.621], [8.375, 6.893, 11.255], [5.634, 8.903, 5.071], [5.58, 5.946, 11.335], [0.397, 2.403, 18.036], [9.16, 6.843, 7.414], [8.917, 5.226, 5.363], [4.261, 8.667, 10.619], [7.963, 7.438, 9.762], [3.354, 1.25, 6.552], [6.888, 8.104, 7.397], [9.692, 5.985, 10.974], [7.098, 3.296, 5.78], [4.581, 2.198, 6.041], [8.854, 0.055, 7.207], [3.115, 0.2, 14.019], [7.084, 2.903, 10.466], [1.863, 7.658, 7.498], [7.142, 5.903, 11.736], [5.321, 7.45, 10.746], [3.674, 0.891, 9.629], [8.114, 7.74, 5.128], [9.208, 1.527, 23.915], [9.696, 0.183, 16.074], [0.606, 6.638, 18.788], [6.399, 1.524, 23.965], [9.209, 5.029, 23.912], [7.934, 9.909, 18.204], [1.469, 3.276, 22.153], [3.964, 8.525, 23.916], [5.255, 8.76, 19.497], [8.413, 5.216, 20.262], [4.039, 6.887, 19.76], [0.003, 10.274, 23.541], [8.425, 6.781, 18.177], [3.592, 3.19, 19.587], [3.959, 1.532, 23.911], [3.103, 5.069, 20.24], [7.836, 1.526, 22.442], [7.728, 1.199, 20.189], [4.0, 6.775, 21.956], [0.084, 8.857, 19.873], [9.215, 8.527, 23.915], [6.899, 3.254, 18.451], [5.792, 6.212, 18.922], [3.956, 5.029, 23.916], [6.398, 5.025, 23.966], [3.994, 3.282, 21.956], [6.831, 1.299, 18.3], [5.253, 6.776, 23.542], [6.45, 10.32, 15.282], [2.588, 5.027, 22.44], [8.239, 4.622, 18.388], [9.53, 6.993, 19.912], [6.827, 8.105, 18.4], [6.719, 3.276, 22.152], [0.006, 6.776, 23.537], [10.24, 1.176, 18.839], [10.342, 0.548, 14.302], [7.937, 1.433, 16.37], [4.213, 4.118, 17.814], [9.245, 3.275, 21.958], [5.524, 5.476, 16.946], [1.497, 8.534, 18.436], [7.836, 5.026, 22.441], [3.913, 10.346, 19.811], [9.248, 10.274, 21.958], [1.149, 5.026, 23.963], [8.232, 9.459, 15.291], [9.144, 10.301, 19.827], [1.149, 1.525, 23.969], [6.405, 8.527, 23.967], [6.722, 10.275, 22.149], [5.248, 3.276, 23.539], [8.033, 8.438, 20.293], [5.589, 0.202, 16.999], [6.724, 6.777, 22.155], [5.256, 10.274, 23.54], [1.472, 10.276, 22.153], [3.999, 10.273, 21.958], [2.78, 8.508, 20.313], [9.249, 6.777, 21.955], [2.763, 10.139, 18.236], [2.591, 8.527, 22.442], [2.585, 1.526, 22.442], [4.946, 1.538, 19.163], [7.351, 4.858, 16.439], [1.475, 6.778, 22.147], [3.586, 3.245, 13.422], [10.499, 3.275, 23.542], [2.765, 1.482, 20.401], [7.84, 8.526, 22.443], [1.156, 8.524, 23.964], [6.149, 7.432, 16.644], [5.165, 9.06, 14.33], [0.694, 2.866, 13.763], [1.69, 5.26, 17.067], [4.954, 4.874, 15.07], [2.043, 3.459, 9.713], [4.412, 1.399, 12.617], [7.353, 3.023, 14.788], [3.102, 7.153, 18.026], [9.98, 3.764, 18.015], [10.406, 9.824, 12.122], [8.33, 7.013, 14.898], [0.348, 9.297, 16.981], [3.277, 1.306, 16.404], [0.513, 1.93, 16.47], [2.547, 5.471, 14.222], [1.899, 2.917, 18.433]]}, "structure_after_r2SCAN": {"cell_angstrom": [10.5, 10.5, 29.0], "elements": "Si O Si O O O O O O Si O O Si O O O Si O O O Si O O O Si O O O O O Si O Si Si Si Si Si Si O O O O O Si Si O O O Si O O Si O Si Si O O Si O Si O O O O Si O O O O O Si O O Hf O O O O O O O O Hf Hf O Hf O O Hf O O O O O O O O O Hf Hf Hf Hf Hf Hf Hf O Hf O O O O O Hf Hf Hf Hf O O O Hf O O O Hf O O O Hf O O O O O Hf Hf O O O O Hf O Hf O O O Ba Ba O Ba Ca Ca O O Ba Ba O Ba O O O", "tags": "0010100110000100011111110000010100001110001101101101011001100100011011102112212211121121212121122212121112211112112122112222112222121221121212211111111111111111", "positions_angstrom": [[4.132, 8.754, 5.733], [2.688, 8.373, 5.031], [1.744, 6.938, 13.836], [7.721, 10.191, 6.094], [8.579, 7.977, 12.355], [3.812, 10.216, 6.341], [1.936, 1.716, 5.851], [2.525, 1.006, 10.667], [5.984, 1.624, 14.059], [5.612, 3.394, 6.445], [0.353, 2.418, 7.941], [10.269, 0.332, 6.447], [8.254, 7.881, 8.268], [9.584, 2.958, 10.086], [8.756, 3.938, 7.703], [3.432, 5.638, 8.151], [9.342, 2.672, 8.535], [3.856, 9.181, 11.978], [1.201, 4.539, 11.728], [4.656, 2.2, 10.037], [4.01, 4.859, 13.61], [5.201, 4.818, 10.149], [8.63, 3.3, 12.68], [1.441, 6.132, 9.705], [0.407, 1.832, 6.403], [3.043, 1.366, 8.121], [9.001, 9.326, 8.251], [4.945, 4.82, 6.022], [0.233, 7.231, 5.352], [1.326, 7.132, 12.229], [9.237, 6.753, 5.791], [3.117, 8.038, 9.664], [8.638, 3.799, 6.076], [2.546, 6.866, 8.776], [3.883, 5.871, 6.596], [1.753, 7.31, 5.878], [0.765, 5.968, 11.235], [8.439, 2.499, 11.307], [4.63, 10.073, 9.655], [9.83, 2.774, 5.576], [2.514, 5.866, 5.701], [5.71, 3.415, 8.049], [2.707, 8.198, 14.154], [3.712, 9.364, 13.638], [7.04, 8.724, 5.875], [4.535, 5.844, 12.402], [0.483, 6.712, 14.753], [8.46, 1.379, 8.057], [5.755, 3.368, 9.668], [8.528, 0.932, 11.352], [4.424, 7.41, 6.621], [8.351, 6.894, 11.249], [5.634, 8.903, 5.071], [5.572, 6.026, 11.204], [0.465, 2.619, 17.764], [9.16, 6.843, 7.414], [8.917, 5.226, 5.363], [4.301, 8.704, 10.531], [7.978, 7.437, 9.746], [3.354, 1.25, 6.552], [6.888, 8.104, 7.397], [9.69, 6.029, 10.975], [7.098, 3.296, 5.78], [4.581, 2.198, 6.041], [8.854, 0.055, 7.207], [3.087, 0.323, 13.856], [7.092, 3.01, 10.425], [1.863, 7.658, 7.498], [7.115, 5.881, 11.634], [5.399, 7.519, 10.569], [3.683, 0.902, 9.607], [8.114, 7.74, 5.128], [9.298, 1.763, 23.614], [9.742, 0.396, 15.924], [0.675, 6.854, 18.502], [6.489, 1.761, 23.664], [9.299, 5.265, 23.611], [8.064, 10.126, 17.887], [1.559, 3.512, 21.852], [4.054, 8.762, 23.615], [5.335, 8.978, 19.252], [8.474, 5.456, 19.978], [4.123, 7.115, 19.488], [0.093, 10.51, 23.24], [8.484, 7.018, 17.892], [3.666, 3.408, 19.337], [4.049, 1.768, 23.61], [3.173, 5.305, 19.931], [7.927, 1.762, 22.141], [7.825, 1.429, 19.884], [4.09, 7.011, 21.655], [0.172, 9.08, 19.57], [9.305, 8.764, 23.614], [6.929, 3.5, 18.176], [5.87, 6.426, 18.638], [4.046, 5.265, 23.615], [6.488, 5.261, 23.665], [4.084, 3.519, 21.655], [6.908, 1.542, 18.06], [5.343, 7.012, 23.241], [6.541, 10.554, 15.103], [2.678, 5.263, 22.139], [8.292, 4.852, 18.132], [9.604, 7.226, 19.622], [6.881, 8.364, 18.126], [6.809, 3.512, 21.851], [0.096, 7.012, 23.236], [10.292, 1.338, 18.461], [10.405, 0.717, 14.141], [7.951, 1.659, 16.129], [4.257, 4.33, 17.523], [9.335, 3.511, 21.657], [5.568, 5.706, 16.694], [1.585, 8.731, 18.139], [7.926, 5.262, 22.14], [3.974, 10.561, 19.516], [9.338, 10.511, 21.657], [1.24, 5.263, 23.662], [8.327, 9.708, 15.014], [9.232, 10.499, 19.549], [1.239, 1.761, 23.668], [6.496, 8.764, 23.666], [6.813, 10.511, 21.848], [5.339, 3.512, 23.238], [8.111, 8.679, 19.987], [5.681, 0.308, 16.836], [6.814, 7.014, 21.854], [5.346, 10.51, 23.239], [1.562, 10.513, 21.852], [4.089, 10.509, 21.658], [2.853, 8.737, 20.001], [9.339, 7.014, 21.654], [2.83, 10.353, 17.93], [2.682, 8.763, 22.141], [2.675, 1.763, 22.141], [5.002, 1.771, 18.855], [7.4, 5.108, 16.203], [1.565, 7.014, 21.846], [3.588, 3.397, 13.132], [10.589, 3.511, 23.241], [2.847, 1.696, 20.1], [7.931, 8.762, 22.142], [1.246, 8.761, 23.664], [6.188, 7.657, 16.38], [5.222, 9.309, 14.18], [0.697, 2.999, 13.702], [1.791, 5.418, 16.893], [5.112, 4.9, 14.787], [2.066, 3.474, 9.776], [4.427, 1.495, 12.515], [7.264, 3.322, 14.618], [3.203, 7.364, 17.735], [10.02, 3.958, 17.763], [10.272, 9.871, 12.144], [8.5, 7.234, 14.948], [0.389, 9.449, 16.694], [3.419, 1.566, 16.192], [0.609, 2.172, 16.2], [2.638, 5.587, 14.133], [1.954, 3.114, 18.192]]}, "run_times": ["melt and quench of 2 cells with the learned potential PET-MAD, 64 runs (160 atoms): 2,040 to 4,809 s each on 4 vCPUs (AMD EPYC, Intel Xeon).", "r²SCAN relaxation, 128 runs (160 atoms): 93 to 1,182 s each on 16 vCPUs (AMD EPYC, Intel Xeon).", "HSE06 single point, 4 runs (160 atoms): 399 to 710 s each on 16 vCPUs (AMD EPYC, Intel Xeon)."]}